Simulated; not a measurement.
{"material": "amorphous La₂Si₂O₇", "defect": "O vacancy", "method": "These results are calculated by density functional theory, in the hybrid HSE06 unless a key names another functional. The film is modelled by 6 periodic cells, with no surface, which were chosen from 8 for a low energy, a wide gap and few dangling bonds. First the learned potential PET-MAD-S 1.6 quenched them from the melt at about 70 K/ps, with springs to keep hot anions from pairing. r²SCAN then aged each by keeping whichever of over 100 local disturbances lowered it, and r²SCAN+rVV10 relaxed it to zero stress. Plain r²SCAN then relaxed its atoms once more. Each site is a random O atom of a cell. The film only relaxes about the defect, and isn't melted or annealed with it. The search can move the defect by a bond or more, and to another place at each charge. Our plane-wave PAW DFT code relaxed each charge at fixed volume and spin, first in r²SCAN (500 eV) from distorted starts and from the neighbouring charges' structures, and then in HSE06 (450 eV) from the best of those, at Γ. Spin–orbit coupling and zero-point motion are left out. Charged cells have Kumagai and Oba's correction, and vertical levels that of Gake et al., both in our own code, with the film's dielectric constants from perturbation theory in r²SCAN, at Γ in one to three of its cells.", "known_error": "In our tests, mostly on vacancies, H and main-group guests in oxides and nitrides, a site's thermodynamic level in HSE06 moved by 0.05 eV in VASP at the same structures (root mean square), by 0.2 in a cell four times as large, and by 0.2 with 60% more starts, which moved a mean of six sites by 0.1. Most hardly moved, and a few by 1 eV or more. Those starts moved HSE06's vertical levels by 0.4 eV, and formation energies in both HSE06 and r²SCAN by 0.2, apart from two sites in Si₃N₄. Where we compared them, HSE06's gaps of such cells lay from about 1.5 eV under measured ones (SiO₂ and AlN) to about 1 over (Nb₂O₅), so whether a level near an edge is in a real film's gap isn't settled.", "check_against_measurements": "In HSE06, eleven vertical levels in amorphous oxides were 0.9 eV from measured absorption, photoemission and detrapping energies (root mean square), which misses our bar of 0.6, though an absorption also has the attraction that these leave out. The error in a change was 1.2 eV, against 2.1 for predicting none. HSE06's thermodynamic levels in two silicate glasses failed against redox potentials in melts: under 80% of pairs were in order, and changes were worse than predicting none. A melt compensates each charge and these cells don't, and the errors follow the defect's charge, by about 1 eV for each unit.", "definitions": "A level is the Fermi level at which two relaxed charges are equal in energy, whatever barrier lies between them. A vertical level keeps the atoms of its first charge, and has no attraction between electron and hole. Each method's edges are its own highest filled and lowest empty levels of the same cell with nothing added. They can be tail states, and they and the film's own traps can lie on the miscoordinated atoms that a fast quench leaves. U is the level at which a charge gains an electron less that at which it loses one. It is given only at sites where every carrier is on or beside the defect, so its mean needn't be the difference of the mean levels. A carrier counts as spread if under about half of it lies in a sphere of 15 atoms' volume. So small a cell can't hold a shallow, hydrogen-like state. A state with no unpaired electron is spin-restricted. Each method has its own state of each charge, which is the lowest that it found, except that one with a spread carrier has to be 0.7 eV lower to count, and one with a carrier trapped elsewhere 0.5 eV. Charges that weren't tried can be lower, as the film itself can trap further carriers. A bond is any contact within 0.45 Å of the covalent radii's sum that no third atom bridges at over 80°. Formation energies have the Fermi level at the method's own valence edge, and exchange atoms with O₂ molecules. They leave out what the glass itself gained, where undoing the defect shows a gain. That as first relaxed is of the vacancy where it was made, with no search.", "charges_tried": ["+2", "+1", "0", "−1", "−2"], "sites": 6, "levels": [{"charges": "+2/+1", "above_valence_edge_in_hse06_ev": {"mean": 4.66, "standard_deviation": 0.39, "sites": 6}, "below_conduction_edge_in_hse06_ev": {"mean": 1.18, "standard_deviation": 0.33, "sites": 6}, "above_valence_edge_by_site_in_hse06_ev": [4.64, 4.83, 5.15, 4.18, 4.23, 4.91], "above_valence_edge_in_r2scan_ev": {"mean": 3.77, "standard_deviation": 0.34, "sites": 6}}, {"charges": "+1/0", "above_valence_edge_in_hse06_ev": {"mean": 2.82, "standard_deviation": 0.63, "sites": 6}, "below_conduction_edge_in_hse06_ev": {"mean": 3.01, "standard_deviation": 0.59, "sites": 6}, "above_valence_edge_by_site_in_hse06_ev": [3.23, 3.0, 2.54, 1.91, 2.52, 3.72], "above_valence_edge_in_r2scan_ev": {"mean": 2.13, "standard_deviation": 0.61, "sites": 6}}, {"charges": "0/−1", "above_valence_edge_in_hse06_ev": {"mean": 5.27, "standard_deviation": 0.29, "sites": 6}, "below_conduction_edge_in_hse06_ev": {"mean": 0.57, "standard_deviation": 0.1, "sites": 6}, "above_valence_edge_by_site_in_hse06_ev": [5.68, 5.49, 5.32, 5.04, 4.9, 5.18], "above_valence_edge_where_all_carriers_are_on_or_beside_the_defect_in_hse06_ev": {"mean": 5.31, "standard_deviation": 0.35, "sites": 4}, "above_valence_edge_in_r2scan_ev": {"mean": 4.41, "standard_deviation": 0.24, "sites": 6}, "notes_on_hse06": ["At 2 of the 6 sites a carrier lies mainly on the film's atoms beyond the defect's first neighbours at charge −1, in a trap that the film has anyway or that the defect made, or the defect has moved."]}, {"charges": "−1/−2", "above_valence_edge_in_hse06_ev": {"mean": 5.57, "standard_deviation": 0.37, "sites": 6}, "below_conduction_edge_in_hse06_ev": {"mean": 0.26, "standard_deviation": 0.45, "sites": 6}, "above_valence_edge_by_site_in_hse06_ev": [5.22, 5.43, 5.97, 6.09, 5.24, 5.48], "above_valence_edge_where_all_carriers_are_on_or_beside_the_defect_in_hse06_ev": {"mean": 5.34, "standard_deviation": 0.13, "sites": 4}, "above_valence_edge_in_r2scan_ev": {"mean": 4.77, "standard_deviation": 0.33, "sites": 6}, "notes_on_hse06": ["At 2 of the 6 sites it lies above the conduction edge, so charge −2 is at best metastable.", "At 2 of the 6 sites a carrier lies mainly on the film's atoms beyond the defect's first neighbours at charge −1, in a trap that the film has anyway or that the defect made, or the defect has moved."]}, {"charges": "+2/0", "above_valence_edge_in_hse06_ev": {"mean": 3.74, "standard_deviation": 0.45, "sites": 6}, "below_conduction_edge_in_hse06_ev": {"mean": 2.09, "standard_deviation": 0.39, "sites": 6}, "above_valence_edge_by_site_in_hse06_ev": [3.93, 3.92, 3.85, 3.05, 3.38, 4.31], "above_valence_edge_in_r2scan_ev": {"mean": 2.95, "standard_deviation": 0.42, "sites": 6}}, {"charges": "0/−2", "above_valence_edge_in_hse06_ev": {"mean": 5.42, "standard_deviation": 0.2, "sites": 6}, "below_conduction_edge_in_hse06_ev": {"mean": 0.41, "standard_deviation": 0.19, "sites": 6}, "above_valence_edge_by_site_in_hse06_ev": [5.45, 5.46, 5.65, 5.57, 5.07, 5.33], "above_valence_edge_in_r2scan_ev": {"mean": 4.59, "standard_deviation": 0.14, "sites": 6}}], "vertical_levels": [{"from_charge": "+1", "to_charge": "+2", "above_valence_edge_in_hse06_ev": {"mean": 1.06, "standard_deviation": 1.42, "sites": 6}, "below_conduction_edge_in_hse06_ev": {"mean": 4.78, "standard_deviation": 1.42, "sites": 6}, "above_valence_edge_by_site_in_hse06_ev": [0.7, 1.0, 0.76, 0.21, -0.16, 3.82], "notes_on_hse06": ["At 1 of the 6 sites it lies within the valence band."]}, {"from_charge": "+1", "to_charge": "0", "above_valence_edge_in_hse06_ev": {"mean": 4.79, "standard_deviation": 0.81, "sites": 6}, "below_conduction_edge_in_hse06_ev": {"mean": 1.04, "standard_deviation": 0.8, "sites": 6}, "above_valence_edge_by_site_in_hse06_ev": [4.71, 5.08, 4.78, 3.78, 4.23, 6.16], "notes_on_hse06": ["At 1 of the 6 sites it lies within the conduction band."]}, {"from_charge": "0", "to_charge": "+1", "above_valence_edge_in_hse06_ev": {"mean": 0.79, "standard_deviation": 0.78, "sites": 6}, "below_conduction_edge_in_hse06_ev": {"mean": 5.05, "standard_deviation": 0.77, "sites": 6}, "above_valence_edge_by_site_in_hse06_ev": [1.72, 0.01, 0.07, 0.32, 0.9, 1.7]}, {"from_charge": "−1", "to_charge": "0", "above_valence_edge_in_hse06_ev": {"mean": 3.78, "standard_deviation": 0.26, "sites": 4}, "below_conduction_edge_in_hse06_ev": {"mean": 2.06, "standard_deviation": 0.33, "sites": 4}, "above_valence_edge_by_site_in_hse06_ev": [3.69, 4.17, null, null, 3.64, 3.62], "notes_on_hse06": ["At 2 of the 6 sites there is no value, as a carrier lay away from the defect, the orbital nearest the gap wasn't the defect's, the changed state wasn't found on it, or a calculation failed. The mean leaves such sites out."]}, {"from_charge": "−1", "to_charge": "−2", "above_valence_edge_in_hse06_ev": {"mean": 6.39, "standard_deviation": 0.05, "sites": 2}, "below_conduction_edge_in_hse06_ev": {"mean": -0.37, "standard_deviation": 0.24, "sites": 2}, "above_valence_edge_by_site_in_hse06_ev": [6.36, 6.43, null, null, null, null], "notes_on_hse06": ["At 2 of the 6 sites it lies within the conduction band.", "At 4 of the 6 sites there is no value, as a carrier lay away from the defect, the orbital nearest the gap wasn't the defect's, the changed state wasn't found on it, or a calculation failed. The mean leaves such sites out."]}, {"from_charge": "−2", "to_charge": "−1", "above_valence_edge_in_hse06_ev": {"mean": 3.4, "standard_deviation": 0.87, "sites": 6}, "below_conduction_edge_in_hse06_ev": {"mean": 2.44, "standard_deviation": 0.84, "sites": 6}, "above_valence_edge_by_site_in_hse06_ev": [4.29, 3.19, 2.31, 3.0, 2.98, 4.6]}], "u_by_charge_in_hse06_ev": {"+1": {"mean": -1.84, "standard_deviation": 0.53, "sites": 6}, "0": {"mean": 2.19, "standard_deviation": 0.49, "sites": 4}, "−1": {"mean": 0.03, "standard_deviation": 0.37, "sites": 4}}, "neutral_formation_energy_as_first_relaxed_in_hse06_ev": {"mean": 5.56, "standard_deviation": 0.32, "sites": 6}, "neutral_formation_energy_as_first_relaxed_in_r2scan_ev": {"mean": 5.74, "standard_deviation": 0.32, "sites": 6}, "states_in_hse06": [{"charge": "+2", "sites_where_it_is_the_lowest_of_the_charges_tried_somewhere_in_the_gap": 6, "sites_by_unpaired_electrons": {"0": 6}, "formation_energy_in_hse06_ev": {"mean": -2.27, "standard_deviation": 1.0, "sites": 6}, "formation_energy_in_r2scan_ev": {"mean": -0.51, "standard_deviation": 0.96, "sites": 6}}, {"charge": "+1", "sites_by_where_its_carriers_lie": {"on or beside the defect": 6}, "sites_where_it_is_the_lowest_of_the_charges_tried_somewhere_in_the_gap": 0, "sites_by_unpaired_electrons": {"1": 6}, "sites_by_element_with_most_spin": {"Si": 5, "La": 1}, "formation_energy_in_hse06_ev": {"mean": 2.39, "standard_deviation": 0.69, "sites": 6}, "formation_energy_in_r2scan_ev": {"mean": 3.27, "standard_deviation": 0.69, "sites": 6}}, {"charge": "0", "sites_by_where_its_carriers_lie": {"on or beside the defect": 6}, "sites_where_it_is_the_lowest_of_the_charges_tried_somewhere_in_the_gap": 6, "sites_by_unpaired_electrons": {"0": 6}, "formation_energy_in_hse06_ev": {"mean": 5.21, "standard_deviation": 0.35, "sites": 6}, "formation_energy_in_r2scan_ev": {"mean": 5.4, "standard_deviation": 0.33, "sites": 6}}, {"charge": "−1", "sites_by_where_its_carriers_lie": {"on or beside the defect": 4, "some trapped elsewhere in the film": 2}, "sites_where_it_is_the_lowest_of_the_charges_tried_somewhere_in_the_gap": 4, "sites_by_unpaired_electrons": {"1": 6}, "sites_by_element_with_most_spin": {"La": 5, "Si": 1}, "formation_energy_in_hse06_ev": {"mean": 10.48, "standard_deviation": 0.42, "sites": 6}, "formation_energy_in_r2scan_ev": {"mean": 9.81, "standard_deviation": 0.37, "sites": 6}}, {"charge": "−2", "sites_by_where_its_carriers_lie": {"on or beside the defect": 6}, "sites_where_it_is_the_lowest_of_the_charges_tried_somewhere_in_the_gap": 4, "sites_by_unpaired_electrons": {"0": 6}, "formation_energy_in_hse06_ev": {"mean": 16.05, "standard_deviation": 0.55, "sites": 6}, "formation_energy_in_r2scan_ev": {"mean": 14.57, "standard_deviation": 0.47, "sites": 6}}], "film": {"cells": 6, "atoms_in_a_cell": {"La": 20, "O": 70, "Si": 20}, "atoms_of_all_its_cells_by_number_of_bonds_in_r2scan": {"La": {"6": 12, "7": 42, "8": 59, "9": 7}, "O": {"2": 26, "3": 247, "4": 147}, "Si": {"4": 120}}, "density_in_r2scan_rvv10_g_per_cm3": 4.7, "static_dielectric_constant_in_r2scan": 13.55, "electronic_dielectric_constant_in_r2scan": 3.26, "gap_in_hse06_ev": 5.83, "gap_in_r2scan_ev": 4.61, "cells_found_to_trap_one_hole_stably_with_nothing_added_in_hse06": "6 of 6", "level_of_that_hole_above_valence_edge_in_hse06_ev": {"mean": 1.02, "standard_deviation": 0.19, "sites": 6}, "cells_found_to_trap_one_electron_stably_with_nothing_added_in_hse06": "6 of 6", "level_of_that_electron_above_valence_edge_in_hse06_ev": {"mean": 5.15, "standard_deviation": 0.28, "sites": 6}}, "run_times": ["a batch of r²SCAN relaxations in our DFT code, 202 runs (109 to 110 atoms): 13 to 1,410 s each on 16 vCPUs (AMD EPYC, Intel Xeon).", "a batch of HSE06 relaxations in our DFT code, 51 runs (2 to 110 atoms): 22 to 997 s each on 16 vCPUs (AMD EPYC).", "a batch of HSE06 single points in our DFT code, 6 runs (109 atoms): 237 to 411 s each on 16 vCPUs (AMD EPYC)."]}